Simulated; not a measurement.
{"formula": "TaGe2", "space_group": "P6_222", "property": "phonon-limited electrical resistivity", "method": {"name": "Harmonic phonons and their coupling to the electrons by linear response in PBEsol, with spin–orbit coupling, and then the Boltzmann equation, whose result our own script scales to the converged plasma energy", "program": "dft", "known_error": "In our tests on 16 heavy metals it gave 0.6 to 1.3 times the measured resistivities, and typically 0.85 times."}, "notes": ["The mesh of phonons stands for a supercell 13 Å wide. The electrons' smearing of 0.4 eV, with which the phonons were calculated, can hide a weak charge-density wave. For the sums over the Fermi surface, the phonons and their coupling were interpolated onto a much denser mesh.", "The resistivity that is given without an axis is the inverse of the conductivity's mean over directions, the mean free path is a mean too, and the plasma energy a root mean square.", "In our tests on 19 superconductors, which were without spin–orbit coupling, λ in PBEsol missed the value inferred from experiment by a factor of 1.4 on average.", "It's in PBEsol since the DFT code's linear response in r²SCAN doesn't take spin–orbit coupling."], "caution": "Some of these results are doubtful; see the notes after them.", "structure": {"cell": {"a": 4.97, "c": 6.744}, "sites": [["Ta", "3c", 0.5, 0, 0], ["Ge", "6i", 0.1636, 0.3272, 0]], "relaxed_in": "r²SCAN", "starting_structure": "a measured one from the Crystallography Open Database"}, "values": {"resistivity_300K_microohm_cm": 40, "resistivity_by_axis_300K_microohm_cm": {"a": 41, "c": 38}, "resistivity_rise_300K_percent_per_K": 0.36, "resistivity_77K_microohm_cm": 6.3, "resistivity_of_8nm_wire_along_best_of_three_axes_300K_microohm_cm": 53, "current_weighted_mean_free_path_300K_nm": 5.8, "drude_lifetime_300K_fs": 8.8, "electronic_thermal_conductivity_by_wiedemann_franz_300K_W_per_m_K": 18, "plasma_energy_eV": 3.7, "plasma_energy_by_axis_eV": {"a": 3.7, "c": 3.7}, "root_mean_square_fermi_speed_1e6_m_per_s": 0.45, "states_of_both_spins_at_fermi_level_per_eV_per_atom": 0.41, "electron_phonon_coupling_lambda": 0.51, "transport_electron_phonon_coupling": 0.49, "phonon_energy_below_which_half_of_the_transport_coupling_lies_meV": 16, "phonon_energy_below_which_half_of_the_resistivity_at_77K_lies_meV": 14}, "measured": ["Measured: resistivity 70.5 μΩ cm (298 K).", "Measured: resistivity 35 μΩ cm (CrSi2 type, 298 K)."], "ground_state": {"method": "r²SCAN", "program": "dft", "energy_above_hull_meV_per_atom": 26, "magnetic_order": "none"}, "notes_on_the_results": {"notes": ["The values aren't for the structure given, but for the one to which it relaxes again in PBEsol without spin–orbit coupling, where its volume is 1.3% smaller.", "In μΩ cm, the resistivity is 1207 times the transport coupling, λ_tr, over the square of the plasma energy in eV, times 0.96 for how fully 300 K excites the phonons, and times 0.98 for the rest: the current favours the states that scatter least, and the bands change within kT of the Fermi level. The rise with temperature and the value at 77 K are by Ziman's formula, which at 77 K lay 10 to 80% above the full Boltzmann equation in our tests.", "The wire is a square one along c, the best of three directions at right angles, whose walls scatter every electron diffusely. Wires in other directions may differ: in our two tests on cubic metals, they gave up to 7% more in NiAl, and about twice as much in ReO₃.", "The mean free path isn't scaled to the converged plasma energy, and its convergence with the mesh for the Fermi surface wasn't checked. With an eighth of the points on the mesh for the Fermi surface, the resistivity comes out 1% lower, and the wire's differs by under 1%. The full mesh's density of states is within 3% of the converged one. The phonons' own mesh wasn't refined. At q = (0.5, 0, 0) and q = (0.5, 0, 0.5) in the reciprocal axes of the cell that is given, where a distortion would double the primitive cell, the phonons are merely interpolated, so an instability there could be missed."]}, "run_times": {"this_property": ["PBEsol single point, 2 runs (9 atoms): 6 s (100 k-points) and 26 s (800 k-points) on 4 vCPUs (AMD EPYC).", "PBEsol relaxation (9 atoms, 384 k-points, 6 steps): 15 s on 4 vCPUs (AMD EPYC).", "PBEsol+SOC DFPT electron–phonon coupling with its ground state, Boltzmann resistivity and Eliashberg equations (9 atoms, 144 k-points, 18-point q-mesh, 3,888-point fine k- and q-mesh): 5.5 h on 60 vCPUs (Intel Xeon).", "Together these used 332 vCPU-hours."]}}